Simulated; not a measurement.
{"series": "Core levels of the products of the adsorption of C4F6 on Ru(0001)", "what_changes": "how the surface is ended", "about": "These values are gathered from the members' own records, and the series may have further members that aren't given here. A pair of members is compared in the methods that have both. The methods disagree on it if two put it in opposite orders, each by more than any stated margin, and it's otherwise too close to tell if one is within that margin. Signs are counted likewise. A percentage is null where the mean size is within the margin. Agreement between methods doesn't show that they're right.", "quantities": [{"quantity": "C 1s binding energy from the Fermi level, in eV", "methods_and_checks": ["Plane-wave PAW DFT in VASP 6.6.1, as the difference of total energies with and without a core hole, corrected on a surface for the hole's periodic images. Each functional takes the same structure, which r²SCAN+rVV10 in our DFT code relaxed, mostly from a learned potential's proposal. Each element's binding energies are tied to one measured line, so the functionals' agreement on their size shows little, and it's their changes between members that test them. The runs have a frozen core, and on our test molecules r²SCAN's 2p shifts of Al, Si, P and S were on average 6 to 7% larger than all-electron PySCF's, by up to 0.6 eV, and some metals' were off by as large a share or more. A small shift whose initial- and final-state parts nearly cancel can be off by a larger one. A member with unlike atoms of an element gives the sort that its note names. Unless the quantity names an element, that atom can be of another element from one member to the next, as the one that binds comes first. Outside metals each face has its own zero, its vacuum level, so a change of binding energy between faces includes that of their potentials, and spectra wouldn't show it as it stands. Members can differ in their site and coverage, and their own records have the known errors."], "members": [{"member": "Ru(0001), with a full layer of H in fcc hollows", "note": "1s of C in C4HF6, bonded to H and 2 C, and to Ru of the surface; its sort is unchecked against measurements", "r²SCAN": 284.12, "RPBE": 284.15, "PBEsol": 284.27}, {"member": "Ru(0001), with a quarter layer of O in hcp hollows (2×2)", "note": "1s of C in C4F5, bonded to 2 F and C, and to Ru of the surface; its sort is unchecked against measurements", "r²SCAN": 287.11, "RPBE": 287.06, "PBEsol": 287.21}]}, {"quantity": "shift from free C4F6's C bonded to 2 C and F, in eV", "methods_and_checks": ["Plane-wave PAW DFT in VASP 6.6.1, as the difference of total energies with and without a core hole, corrected on a surface for the hole's periodic images. Each functional takes the same structure, which r²SCAN+rVV10 in our DFT code relaxed, mostly from a learned potential's proposal. Each element's binding energies are tied to one measured line, so the functionals' agreement on their size shows little, and it's their changes between members that test them. The runs have a frozen core, and on our test molecules r²SCAN's 2p shifts of Al, Si, P and S were on average 6 to 7% larger than all-electron PySCF's, by up to 0.6 eV, and some metals' were off by as large a share or more. A small shift whose initial- and final-state parts nearly cancel can be off by a larger one. A member with unlike atoms of an element gives the sort that its note names. Unless the quantity names an element, that atom can be of another element from one member to the next, as the one that binds comes first. Outside metals each face has its own zero, its vacuum level, so a change of binding energy between faces includes that of their potentials, and spectra wouldn't show it as it stands. Members can differ in their site and coverage, and their own records have the known errors."], "members": [{"member": "Ru(0001), with a full layer of H in fcc hollows", "note": "1s of C in C4HF6, bonded to H and 2 C, and to Ru of the surface; counted from free C4F6's C bonded to 2 C and F; its sort is unchecked against measurements", "r²SCAN": -5.04, "RPBE": -4.86, "PBEsol": -4.8}, {"member": "Ru(0001), with a quarter layer of O in hcp hollows (2×2)", "note": "1s of C in C4F5, bonded to F and 2 C, and to Ru of the surface; counted from free C4F6's C bonded to 2 C and F; its sort is unchecked against measurements", "r²SCAN": -3.61, "RPBE": -3.45, "PBEsol": -3.24}], "agreement": {"margin": 0.1, "all methods": {"on_each_member's_sign": {"agree": 2, "disagree": 0}, "on_each_pair's_order": {"agree": 1, "disagree": 0}}, "RPBE against r²SCAN": {"on_each_member's_sign": {"agree": 2, "disagree": 0}, "on_each_pair's_order": {"agree": 1, "disagree": 0}, "mean_difference": 0.17, "mean_absolute_difference_as_percent_of_the_mean_size": 3.9, "mean_absolute_difference_in_changes_between_members_as_percent_of_their_mean_size": 1.4}, "PBEsol against r²SCAN": {"on_each_member's_sign": {"agree": 2, "disagree": 0}, "on_each_pair's_order": {"agree": 1, "disagree": 0}, "mean_difference": 0.305, "mean_absolute_difference_as_percent_of_the_mean_size": 7.1, "mean_absolute_difference_in_changes_between_members_as_percent_of_their_mean_size": 9.1}}}, {"quantity": "F 1s binding energy from the Fermi level, in eV", "methods_and_checks": ["Plane-wave PAW DFT in VASP 6.6.1, as the difference of total energies with and without a core hole, corrected on a surface for the hole's periodic images. Each functional takes the same structure, which r²SCAN+rVV10 in our DFT code relaxed, mostly from a learned potential's proposal. Each element's binding energies are tied to one measured line, so the functionals' agreement on their size shows little, and it's their changes between members that test them. The runs have a frozen core, and on our test molecules r²SCAN's 2p shifts of Al, Si, P and S were on average 6 to 7% larger than all-electron PySCF's, by up to 0.6 eV, and some metals' were off by as large a share or more. A small shift whose initial- and final-state parts nearly cancel can be off by a larger one. A member with unlike atoms of an element gives the sort that its note names. Unless the quantity names an element, that atom can be of another element from one member to the next, as the one that binds comes first. Outside metals each face has its own zero, its vacuum level, so a change of binding energy between faces includes that of their potentials, and spectra wouldn't show it as it stands. Members can differ in their site and coverage, and their own records have the known errors."], "members": [{"member": "Ru(0001), with a full layer of H in fcc hollows", "note": "1s of F in C4HF6, bonded to C; the mean of 4 at 687.03 and 2 at 687.60 in r²SCAN; its sort is unchecked against measurements", "r²SCAN": 687.22, "RPBE": 687.16, "PBEsol": 687.19}, {"member": "Ru(0001), with a quarter layer of O in hcp hollows (2×2)", "note": "1s of F, bonded to 2 Ru of the surface; its sort is unchecked against measurements", "r²SCAN": 682.88, "RPBE": 682.89, "PBEsol": 683.03}], "agreement": {"margin": 0.1, "all methods": {"on_each_member's_sign": {"agree": 2, "disagree": 0}, "on_each_pair's_order": {"agree": 1, "disagree": 0}}, "RPBE against r²SCAN": {"on_each_member's_sign": {"agree": 2, "disagree": 0}, "on_each_pair's_order": {"agree": 1, "disagree": 0}, "mean_difference": -0.025, "mean_absolute_difference_as_percent_of_the_mean_size": 0.0, "mean_absolute_difference_in_changes_between_members_as_percent_of_their_mean_size": 1.6}, "PBEsol against r²SCAN": {"on_each_member's_sign": {"agree": 2, "disagree": 0}, "on_each_pair's_order": {"agree": 1, "disagree": 0}, "mean_difference": 0.06, "mean_absolute_difference_as_percent_of_the_mean_size": 0.0, "mean_absolute_difference_in_changes_between_members_as_percent_of_their_mean_size": 4.1}}}, {"quantity": "shift from free C4F6's F bonded to C, in eV", "methods_and_checks": ["Plane-wave PAW DFT in VASP 6.6.1, as the difference of total energies with and without a core hole, corrected on a surface for the hole's periodic images. Each functional takes the same structure, which r²SCAN+rVV10 in our DFT code relaxed, mostly from a learned potential's proposal. Each element's binding energies are tied to one measured line, so the functionals' agreement on their size shows little, and it's their changes between members that test them. The runs have a frozen core, and on our test molecules r²SCAN's 2p shifts of Al, Si, P and S were on average 6 to 7% larger than all-electron PySCF's, by up to 0.6 eV, and some metals' were off by as large a share or more. A small shift whose initial- and final-state parts nearly cancel can be off by a larger one. A member with unlike atoms of an element gives the sort that its note names. Unless the quantity names an element, that atom can be of another element from one member to the next, as the one that binds comes first. Outside metals each face has its own zero, its vacuum level, so a change of binding energy between faces includes that of their potentials, and spectra wouldn't show it as it stands. Members can differ in their site and coverage, and their own records have the known errors."], "members": [{"member": "Ru(0001), with a full layer of H in fcc hollows", "note": "1s of F in C4HF6, bonded to C; the mean of 4 at -2.21 and 2 at -2.17 in r²SCAN; counted from free C4F6's F bonded to C (the weighted mean of 6 such atoms, at 694.24 eV in r²SCAN, which lie from 693.71 to 694.79) and free C4F6's F bonded to C (the mean of 4 such atoms, at 694.78 eV in r²SCAN); its sort is unchecked against measurements", "r²SCAN": -2.2, "RPBE": -2.22, "PBEsol": -2.18}, {"member": "Ru(0001), with a quarter layer of O in hcp hollows (2×2)", "note": "1s of F, bonded to 2 Ru of the surface; counted from free C4F6's F bonded to C (the mean of 4 such atoms, at 694.78 eV in r²SCAN); its sort is unchecked against measurements", "r²SCAN": -6.69, "RPBE": -6.66, "PBEsol": -6.42}], "agreement": {"margin": 0.1, "all methods": {"on_each_member's_sign": {"agree": 2, "disagree": 0}, "on_each_pair's_order": {"agree": 1, "disagree": 0}}, "RPBE against r²SCAN": {"on_each_member's_sign": {"agree": 2, "disagree": 0}, "on_each_pair's_order": {"agree": 1, "disagree": 0}, "mean_difference": 0.005, "mean_absolute_difference_as_percent_of_the_mean_size": 0.6, "mean_absolute_difference_in_changes_between_members_as_percent_of_their_mean_size": 1.1}, "PBEsol against r²SCAN": {"on_each_member's_sign": {"agree": 2, "disagree": 0}, "on_each_pair's_order": {"agree": 1, "disagree": 0}, "mean_difference": 0.145, "mean_absolute_difference_as_percent_of_the_mean_size": 3.3, "mean_absolute_difference_in_changes_between_members_as_percent_of_their_mean_size": 5.6}}}, {"quantity": "shift from free C4F6's C bonded to 2 F and C, in eV", "methods_and_checks": ["Plane-wave PAW DFT in VASP 6.6.1, as the difference of total energies with and without a core hole, corrected on a surface for the hole's periodic images. Each functional takes the same structure, which r²SCAN+rVV10 in our DFT code relaxed, mostly from a learned potential's proposal. Each element's binding energies are tied to one measured line, so the functionals' agreement on their size shows little, and it's their changes between members that test them. The runs have a frozen core, and on our test molecules r²SCAN's 2p shifts of Al, Si, P and S were on average 6 to 7% larger than all-electron PySCF's, by up to 0.6 eV, and some metals' were off by as large a share or more. A small shift whose initial- and final-state parts nearly cancel can be off by a larger one. A member with unlike atoms of an element gives the sort that its note names. Unless the quantity names an element, that atom can be of another element from one member to the next, as the one that binds comes first. Outside metals each face has its own zero, its vacuum level, so a change of binding energy between faces includes that of their potentials, and spectra wouldn't show it as it stands. Members can differ in their site and coverage, and their own records have the known errors."], "members": [{"member": "Ru(0001), with a full layer of H in fcc hollows", "note": "1s of C in C4HF6, bonded to 2 F and C; counted from free C4F6's C bonded to 2 F and C; its sort is unchecked against measurements", "r²SCAN": -2.84, "RPBE": -2.82, "PBEsol": -2.74}, {"member": "Ru(0001), with a quarter layer of O in hcp hollows (2×2)", "note": "1s of C in C4F5, bonded to 2 F and C, and to Ru of the surface; counted from free C4F6's C bonded to 2 F and C; its sort is unchecked against measurements", "r²SCAN": -3.78, "RPBE": -3.63, "PBEsol": -3.45}], "agreement": {"margin": 0.1, "all methods": {"on_each_member's_sign": {"agree": 2, "disagree": 0}, "on_each_pair's_order": {"agree": 1, "disagree": 0}}, "RPBE against r²SCAN": {"on_each_member's_sign": {"agree": 2, "disagree": 0}, "on_each_pair's_order": {"agree": 1, "disagree": 0}, "mean_difference": 0.085, "mean_absolute_difference_as_percent_of_the_mean_size": 2.6, "mean_absolute_difference_in_changes_between_members_as_percent_of_their_mean_size": 13.8}, "PBEsol against r²SCAN": {"on_each_member's_sign": {"agree": 2, "disagree": 0}, "on_each_pair's_order": {"agree": 1, "disagree": 0}, "mean_difference": 0.215, "mean_absolute_difference_as_percent_of_the_mean_size": 6.5, "mean_absolute_difference_in_changes_between_members_as_percent_of_their_mean_size": 24.5}}}, {"quantity": "shift from the substrate's own line, of a surface atom that the species has changed, in eV", "methods_and_checks": ["Plane-wave PAW DFT in VASP 6.6.1, as the difference of total energies with and without a core hole, corrected on a surface for the hole's periodic images. Each functional takes the same structure, which r²SCAN+rVV10 in our DFT code relaxed, mostly from a learned potential's proposal. Each element's binding energies are tied to one measured line, so the functionals' agreement on their size shows little, and it's their changes between members that test them. The runs have a frozen core, and on our test molecules r²SCAN's 2p shifts of Al, Si, P and S were on average 6 to 7% larger than all-electron PySCF's, by up to 0.6 eV, and some metals' were off by as large a share or more. A small shift whose initial- and final-state parts nearly cancel can be off by a larger one. A member with unlike atoms of an element gives the sort that its note names. Unless the quantity names an element, that atom can be of another element from one member to the next, as the one that binds comes first. Outside metals each face has its own zero, its vacuum level, so a change of binding energy between faces includes that of their potentials, and spectra wouldn't show it as it stands. Members can differ in their site and coverage, and their own records have the known errors."], "members": [{"member": "Ru(0001), with a full layer of H in fcc hollows", "note": "3d5/2 of surface Ru bonded to 2 H and 9 Ru, and to C of the species; its sort is unchecked against measurements", "r²SCAN": -0.12, "RPBE": -0.12, "PBEsol": -0.14}, {"member": "Ru(0001), with a quarter layer of O in hcp hollows (2×2)", "note": "3d5/2 of surface Ru bonded to 9 Ru, and to C of the species; its sort is unchecked against measurements", "r²SCAN": -0.13, "RPBE": -0.13, "PBEsol": -0.14}], "agreement": {"margin": 0.1, "all methods": {"on_each_member's_sign": {"agree": 2, "disagree": 0}, "on_each_pair's_order": {"agree": 0, "disagree": 0, "too_close_to_tell": 1}}, "RPBE against r²SCAN": {"on_each_member's_sign": {"agree": 2, "disagree": 0}, "on_each_pair's_order": {"agree": 0, "disagree": 0, "too_close_to_tell": 1}, "mean_difference": 0.0, "mean_absolute_difference_as_percent_of_the_mean_size": 0.0, "mean_absolute_difference_in_changes_between_members_as_percent_of_their_mean_size": null}, "PBEsol against r²SCAN": {"on_each_member's_sign": {"agree": 2, "disagree": 0}, "on_each_pair's_order": {"agree": 0, "disagree": 0, "too_close_to_tell": 1}, "mean_difference": -0.015, "mean_absolute_difference_as_percent_of_the_mean_size": 12.0, "mean_absolute_difference_in_changes_between_members_as_percent_of_their_mean_size": null}}}]}